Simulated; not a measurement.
{"formula": "MnAuZn2", "space_group": "I4/mmm", "property": "orbital make-up of the electronic states", "method": {"name": "r²SCAN, with Löwdin's projections of the states", "program": "our DFT code", "known_error": "In our tests on 61 crystals, our DFT code and VASP agreed within 0.05 eV on a centre and 1 point on a share nine times in ten, but another choice of orbitals often changes a share by 10 to 60% of itself, and typically moves a centre by 0.1 eV, or by 0.3 for an early metal's d and 0.7 for a metal's p."}, "notes": ["Our DFT code projects the states on free atoms' orbitals, made orthogonal by Löwdin's method, and our own script averages over energy, so counts and shares are approximate.", "A shell's centre is the mean energy of the middle 80% of its filled states, over all its element's atoms, and its marks are the means around their 10% and 90% points. Its count includes its share of the bonds, so a formally empty shell has one too.", "In our tests against measurement (in arXiv:1505.05245 and arXiv:2007.11150), r²SCAN put the d states of Zn and Cd 1.6 to 3.2 eV too high.", "Energies are from the Fermi level, and states are counted down to −12 eV, or −17 for Zn 3d. A shell may have gaps between its marks, so its centre is a mean and needn't be a level. Weight in a distant band can pull a mark far out, and the centre too.", "Densities of states are of both spins, and are converged to about 5%, except beside narrow peaks and in dips. Those at the Fermi level are averaged over about 0.1 eV, so beside a steep edge they take in its tail.", "These states are calculated without spin–orbit coupling, which would split Au 5d.", "The remaining notes are on the crystal's structure and ground state.", "r²SCAN can give a metal moments that are too large, or that the real one lacks, and can choose the wrong order."], "caution": "Some of these results are doubtful; see the notes after them.", "values": {"filled_shells": {"Mn 3d": {"electrons_per_atom": 5.7, "centre_eV": -3.5, "lower_mark_eV": -5.4, "upper_mark_eV": -1.5}, "Au 5d": {"electrons_per_atom": 9.7, "centre_eV": -5.53, "lower_mark_eV": -7.4, "upper_mark_eV": -4.0}, "Zn 3d": {"electrons_per_atom": 10.0, "centre_eV": -7.95, "lower_mark_eV": -8.3, "upper_mark_eV": -7.1}}, "states_at_the_fermi_level_per_eV_per_atom": 0.28, "mean_states_per_eV_per_atom_in_ranges_from_the_fermi_level": {"−1.5 to 0 eV": 0.33, "−0.3 to 0 eV": 0.28, "0 to 0.3 eV": 0.29, "0 to 1.5 eV": 0.53}, "shares_at_the_fermi_level_percent": {"Mn 3d": 36, "Au 5d": 6, "Zn 3d": 1, "the rest": 57}, "states_at_the_fermi_level_per_eV_per_atom_of_its_element": {"Mn 3d": 0.4, "Au 5d": 0.071, "Zn 3d": 0.005}}, "structure": {"cell": {"a": 4.161, "c": 6.899}, "sites": [["Mn", "2a", 0, 0, 0], ["Au", "2b", 0, 0, 0.5], ["Zn", "4d", 0, 0.5, 0.25]], "relaxed_in": "r²SCAN", "starting_structure": "a calculated one from the Alexandria database"}, "ground_state": {"method": "r²SCAN", "program": "our DFT code", "energy_above_hull_meV_per_atom": 33, "magnetic_order": "ferromagnetic", "kind_of_order_is_decided_in_this_method": false}, "notes_on_the_results": {"notes": ["Within 1.5 eV of the Fermi level the density of states, per eV and atom and averaged over about 0.1 eV, is highest (0.89) at +0.95 eV. Within 1.5 eV of the Fermi level it is lowest (0.28) at −0.10 eV.", "The rest of the states lies in shells that aren't named, such as most elements' outer s, or in no orbital, as between the atoms. At the Fermi level it is so large that the named shells are a poor description. Most metals' empty p shells aren't projected on, so their neighbours' counts and shares take in part of that weight.", "The remaining notes are on the crystal's structure and ground state.", "The magnetic order is undecided, since the lowest states are too close to rank with confidence."]}, "run_times": {"this_property": ["Our DFT code, r²SCAN single point with density of states (4 atoms, 10×10×10 k-mesh, 19×19×19 k-mesh for the density of states, spin-polarised): 23 s on 16 vCPUs (Intel Xeon)."]}}